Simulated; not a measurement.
{"formula": "Y4Fe2Ga5", "space_group": "P2/m", "property": "magnetic moments under pressure", "method": {"name": "r²SCAN, from cells of slightly less and more volume with the shape and atoms relaxed, at 0 K", "program": "dft", "known_error": "In our tests of r²SCAN on three strongly magnetic metals, the net moment's fall with pressure was within 12% of the measured one in two of them, but three times too small in YFe₂, and in 29 crystals whose d ln m/d ln V was 1 or more, another meta-GGA found no magnetic order in half, and typically differed by a factor of two in the rest."}, "notes": ["The remaining notes are on the crystal's structure and ground state.", "r²SCAN puts the magnetic metals Cr, Fe and Co too low in energy beside many of their compounds, so one that has been made can seem unstable, most of all where that element is among its competing phases.", "r²SCAN can give a metal moments that are too large, or that the real one lacks, and can choose the wrong order."], "caution": "The crystal's structure or ground state is in some doubt; see the notes after the results.", "structure": {"cell": {"a": 6.839, "b": 4.286, "c": 7.958, "beta": 87.96}, "sites": [["Y", "2m", 0.2396, 0, 0.6229], ["Y", "2m", 0.2833, 0, 0.1458], ["Fe", "2n", 0.4457, 0.5, 0.3758], ["Ga", "1b", 0, 0.5, 0], ["Ga", "2n", 0.092, 0.5, 0.3608], ["Ga", "2n", 0.3655, 0.5, 0.8844]], "relaxed_in": "r²SCAN", "starting_structure": "a guess, made by putting other elements into a known structure and scaling its cell"}, "values": {"log_moment_slope_with_log_volume": 0.77, "hydrostatic_bulk_modulus_GPa": 71.4}, "ground_state": {"method": "r²SCAN", "program": "dft", "energy_above_hull_meV_per_atom": 237, "magnetic_order": "antiferromagnetic"}, "notes_on_the_results": {"notes": ["With 2% less and more volume (steps of 0.02 in ln V), and the shape and atoms relaxed, in the same magnetic order, the pressure changes by +1.48 and −1.37 GPa, which is a bulk modulus of 71.4 GPa. Each 1% of volume changes a by 0.31%, b by 0.35% and c by 0.35%, and the angles too.", "The integral of the spin density's size, which is 0.65 μB per atom, changes by −1.58% when squeezed and by +1.50% when stretched, so d ln m/d ln V is 0.77.", "The remaining notes are on the crystal's structure and ground state.", "The crystal's relaxation moved far from the starting structure."]}, "run_times": {"this_property": ["r²SCAN relaxation in a fixed cell, 9 runs (22 atoms, 180 k-points, spin-polarised): from 1.7 min (2 steps) to 3.4 min (3 steps) on 16 vCPUs (Intel Xeon), summing to 22 min."]}}